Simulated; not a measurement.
{"formula": "La3NbO7", "space_group": "Pnma", "property": "Seebeck coefficient against doping and temperature", "of": {"carriers": "electrons"}, "method": {"name": "Boltzmann equation at a constant relaxation time, on r²SCAN's bands with spin–orbit coupling", "program": "The DFT code and BoltzTraP2 26.3.1", "known_error": "In our only tests with gaps over 1 eV in r²SCAN, on three oxides and TiCoSb, whose gaps reach 2.2 eV, it fell short of all 14 measured coefficients, typically by a third. Our checks add no k-points between the lines that a note describes, so a value can occasionally be off by several times what they show, above all where many bands cross near an edge, as in a supercell."}, "notes": ["Each mass is that of one parabolic band with as many electrons and the same conductivity or Seebeck coefficient.", "While one sign of carrier conducts, the coefficient depends on how the relaxation time changes with energy, and not on its length. The second set of values has scattering in proportion to the density of states, which in doped crystals missed measurements by more, nearly always falling short, and sometimes had the wrong sign.", "Doping only moves the Fermi level in the static crystal's bands, which is crude at 10²¹ per cm³. Phonon drag and polarons are left out, and whether the crystal can be so doped or so heated isn't calculated.", "The remaining notes are on the crystal's structure and ground state.", "In a wide-gap oxide of Ti, V, Nb, Ta, Mo or W, the gap in r²SCAN is typically 0 to 15% below the measured edge of absorption, by our tests."], "caution": "Some of these results are doubtful; see the notes after them.", "values": {"net_doping_per_cm3": [1e+18, 1e+19, 1e+20, 1e+21], "seebeck_coefficient_microvolt_per_K": {"300 K": [-659, -460, -264, -79], "600 K": [-723, -525, -327, -134], "900 K": [-762, -564, -366, -172]}, "seebeck_coefficient_with_scattering_by_density_of_states_microvolt_per_K": {"300 K": [-622, -425, -237, -75], "600 K": [-705, -507, -310, -120], "900 K": [-744, -546, -348, -154]}, "seebeck_coefficient_by_axis_microvolt_per_K": {"a": {"300 K": [-663, -465, -269, -85], "600 K": [-730, -531, -333, -140], "900 K": [-769, -570, -372, -178]}, "b": {"300 K": [-639, -441, -244, null], "600 K": [null, null, null, null], "900 K": [null, null, null, null]}, "c": {"300 K": [-648, -450, -251, -50], "600 K": [-690, -492, -292, -88], "900 K": [-718, -520, -321, -121]}}, "conductivity_over_relaxation_time_1e18_per_ohm_m_s": {"300 K": [0.014, 0.14, 1.4, 13], "600 K": [0.013, 0.13, 1.3, 12], "900 K": [0.012, 0.12, 1.2, 11]}, "conductivity_over_relaxation_time_by_axis_1e18_per_ohm_m_s": {"a": {"300 K": [0.034, 0.34, 3.4, 32], "600 K": [0.032, 0.32, 3.2, 31], "900 K": [0.031, 0.31, 3.1, 30]}, "b": {"300 K": [0.0057, 0.056, 0.55, null], "600 K": [null, null, null, null], "900 K": [null, null, null, null]}, "c": {"300 K": [0.0027, 0.027, 0.27, 2.0], "600 K": [0.002, 0.02, 0.2, 1.5], "900 K": [0.0016, 0.016, 0.15, 1.2]}}, "fermi_level_above_the_conduction_band_bottom_eV": {"300 K": [-0.13, -0.07, -0.01, 0.09], "600 K": [-0.32, -0.2, -0.08, 0.08], "900 K": [-0.52, -0.34, -0.16, 0.05]}, "conductivity_mass_in_electron_masses": {"300 K": [2.0, 2.0, 2.0, 2.2], "600 K": [2.2, 2.2, 2.2, 2.4], "900 K": [2.4, 2.4, 2.4, 2.5]}, "seebeck_mass_in_electron_masses": {"300 K": [3.6, 3.6, 3.5, 2.7], "600 K": [3.0, 3.0, 2.9, 2.6], "900 K": [2.7, 2.7, 2.7, 2.5]}, "highest_power_factor_over_relaxation_time_1e10_W_per_m_K2_s": {"300 K": 12, "600 K": 22, "900 K": 33}, "doping_at_that_power_factor_per_cm3": {"300 K": 3e+20, "600 K": 6e+20, "900 K": 1e+21}, "seebeck_coefficient_at_that_power_factor_microvolt_per_K": {"300 K": -169, "600 K": -174, "900 K": -172}, "gap_of_these_bands_eV": 3.45}, "structure": {"cell": {"a": 7.763, "b": 11.172, "c": 7.681}, "sites": [["La", "4c", 0.0077, 0.25, 0.2191], ["La", "8d", 0.2491, 0.524, 0.0488], ["Nb", "4c", 0.506, 0.25, 0.752], ["O", "4c", 0.246, 0.25, 0.6804], ["O", "8d", 0.0332, 0.1291, 0.9472], ["O", "8d", 0.0399, 0.6189, 0.4108], ["O", "8d", 0.2534, 0.1187, 0.2745]], "relaxed_in": "r²SCAN", "starting_structure": "a measured one from the Crystallography Open Database"}, "ground_state": {"method": "r²SCAN", "program": "dft", "energy_above_hull_meV_per_atom": 0, "magnetic_order": "none"}, "notes_on_the_results": {"notes": ["The bands have a gap of 3.45 eV, against a gap of 3.46 eV without spin–orbit coupling. r²SCAN puts empty f bands too low and filled ones too high, so these results would be unreliable if the narrow f bands of La lay near a band edge, which this calculation doesn't tell.", "Within 0.3 eV of their bottom, the conduction bands have minima at Γ (one valley), at the zone-boundary point k = (0, 0.5, 0.5) (one valley, 0.03 eV higher) and at the zone-boundary point k = (0, 0, 0.5) (one valley, 0.30 eV higher). Here k is in the reciprocal axes of the conventional cell. Valleys with a barrier of under 15 meV between them count as one. Where two bands cross, the interpolation can make the crossing look like a valley.", "The sums count the calculated bands' states within 1.2 eV of the band edges, with BoltzTraP2's limit on the Fermi function's argument (fd._FD_XMAX) set to 60. For the second set, our script finds the mean squared velocity at each energy in bins of 0.005 meV, on up to eight randomly shifted k-meshes.", "BoltzTraP2 interpolated the bands from 235 k-points that symmetry leaves distinct, and misses further points near the edges by about 1 meV. The crystal's lattice planes lie up to 11.2 Å apart, so each k-point near a band edge was put on a line of 12 across the zone, at right angles to those planes. As a check, the sums were repeated with lines of half as many, and with a Fourier series that is smoother from one line to the next, each time with other random shifts. That changes the given tables of Seebeck coefficients and conductivities by 5% or less, with a coefficient's size taken as at least 86 μV/K and at most 500. Any that it changes by over 5%, or doesn't give, is null, as is an axis's coefficient wherever its conductivity is. So is any mass or power factor that rests on one, or itself changes by over 10%, or whose best doping isn't settled.", "The values without an axis are for grains of all orientations side by side. It can conduct under 5% as well along c as it does at best, so the coefficient there is of little use.", "The highest power factor is sought among the dopings of 10¹⁷ to 10²¹ per cm³ that give the coefficient the carriers' own sign, and leave the Fermi level within 0.5 eV of the gap. At 900 K it is still rising at one of those limits."]}, "run_times": {"this_property": ["r²SCAN+SOC single point with band energies, 3 runs (44 atoms, 18 k-points): from 72 s (bands at 9 k-points) to 5.0 min (bands at 99 k-points) on 16 vCPUs, summing to 7.5 min.", "r²SCAN+SOC single point with band energies, 2 runs (44 atoms, 18 k-points): 4.3 min (bands at 73 k-points) and 5.7 min (bands at 72 k-points) on 16 vCPUs (Intel Xeon).", "BoltzTraP2, band interpolation and Boltzmann transport, 3 runs (44 atoms, 44 bands): from 19 s (139 irreducible k-points) to 21 s (235 irreducible k-points) on 4 vCPUs (AMD EPYC), summing to 59 s.", "BoltzTraP2, band interpolation and search for valleys (44 atoms, 44 bands, 96 irreducible k-points): 3 s on 4 vCPUs (AMD EPYC).", "Together these used 4.7 vCPU-hours."]}}